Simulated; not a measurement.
{"formula": "Mg3TiAu4", "space_group": "Pmmm", "property": "relaxed structure and formation energy", "method": {"name": "r²SCAN", "program": "our DFT code", "known_error": "On alloys and other crystals with few anions or none in our tests, it missed measured formation enthalpies by 0.05 eV per atom and volumes by 1.5% on average. Its competing phases and elements may have used any of our builds. Put on one zero, their energies agreed within 0.13 meV per atom in nine of ten, but about one magnetic run in fifty ended in another state."}, "notes": ["A learned potential took the relaxation's first steps, and DFT finished it. No distortion of lower symmetry was looked for, except any that an order of spins or orbitals brings, so the crystal may be unstable against one.", "The values with spin–orbit coupling rest on a further run, with no atom moved and the spins started along c. All the others leave it out. In our tests on six compounds, our DFT code and VASP differed by 0.01 eV per atom on average in the coupling's effect on the formation energy.", "The hull is built from a list of measured and predicted phases of these elements, in the same method. Most of those were relaxed by a learned potential and then loosely by DFT, which in a few left the potential's cell as it was.", "In our tests the cohesive energies of 22 transition metals missed by 0.4 eV per atom on average, and a compound carries its elements' errors in proportion.", "The states at the Fermi level are averaged over about 0.1 eV.", "A label such as Mg1 counts that element's sites, in the structure's order.", "The formation energy is relative to hcp Mg, ω-Ti (lower in r²SCAN than its usual form) and fcc Au.", "Our list of phases has no other structure of this formula, so none was compared.", "r²SCAN can give a metal moments that are too large, or that the real one lacks, and can choose the wrong order."], "caution": "Some of these results are doubtful; see the notes after them.", "values": {"formation_energy_eV_per_atom": -0.562, "energy_above_hull_meV_per_atom": 15, "cohesive_energy_eV_per_atom": 3.5, "band_gap_eV": 0.0, "states_at_fermi_level_per_eV_per_atom": 0.38, "unenhanced_sommerfeld_coefficient_mJ_per_K2_per_mol_of_atoms": 0.91, "density_g_per_cm3": 10.86, "volume_Å3_per_atom": 17.37, "magnetic_order": "antiferromagnetic", "kind_of_order_is_decided_in_this_method": false, "net_moment_μB_per_formula_unit": 0.0, "formation_energy_with_spin_orbit_eV_per_atom": -0.578, "band_gap_with_spin_orbit_eV": 0.0, "states_at_fermi_level_with_spin_orbit_per_eV_per_atom": 0.39, "dimensions_of_bonding": 3, "is_polar": false, "nearest_neighbours_Å": {"Mg–Au": 2.81, "Ti–Au": 2.81}, "neighbours": {"Mg1": "8 Au (4 at 2.81 and 4 at 2.83 Å) and 4 Mg (1 at 3.12, 2 at 3.17 and 1 at 3.28 Å)", "Mg2": "8 Au (2 at 2.81, 4 at 2.84 and 2 at 2.89 Å) and 3 Mg (1 at 3.08 and 2 at 3.17 Å)", "Ti": "8 Au (4 at 2.81 and 4 at 2.83 Å) and 3 Ti (1 at 2.90 and 2 at 3.17 Å)", "Au1 and Au3": "8 Mg at 2.81 to 2.84 Å and 5 Au at 3.17 to 3.28 Å", "Au2": "4 Mg at 2.81 Å, 4 Ti at 2.81 Å and 5 Au (2 at 3.17, 2 at 3.21 and 1 at 3.28 Å)", "Au4": "4 Ti at 2.83 Å, 4 Mg at 2.89 Å and 5 Au (1 at 3.12, 2 at 3.17 and 2 at 3.21 Å)"}, "shortest_distances_of_other_pairs_Å": {"Mg–Ti": 3.43}, "lowest_mixture_of_other_formulas": [{"formula": "MgAu", "space_group": "Pm-3m", "share_of_atoms": 0.75, "formation_energy_eV_per_atom": -0.61, "structure_is_from": "the Materials Project"}, {"formula": "TiAu", "space_group": "Pmma", "share_of_atoms": 0.25, "formation_energy_eV_per_atom": -0.478, "structure_is_from": "the Materials Project"}], "energy_above_that_mixture_meV_per_atom": 15}, "structure": {"cell": {"a": 3.175, "b": 6.398, "c": 13.683}, "sites": [["Mg", "2m", 0, 0.2435, 0], ["Mg", "4u", 0, 0.2594, 0.2497], ["Ti", "2n", 0, 0.2263, 0.5], ["Au", "2s", 0.5, 0, 0.1282], ["Au", "2s", 0.5, 0, 0.3676], ["Au", "2t", 0.5, 0.5, 0.1194], ["Au", "2t", 0.5, 0.5, 0.386]], "relaxed_in": "r²SCAN", "before_relaxation": {"source": "a calculated one from the Alexandria database", "space_group": "P4/mmm", "cell": {"a": 3.276, "c": 13.323}, "sites": [["Mg", "1a", 0, 0, 0], ["Mg", "2g", 0, 0, 0.2498], ["Ti", "1b", 0, 0, 0.5], ["Au", "2h", 0.5, 0.5, 0.1238], ["Au", "2h", 0.5, 0.5, 0.3782]]}}, "notes_on_the_results": {"notes": ["The crystal's relaxation began in space group P4/mmm with 8 atoms in the primitive cell, and didn't keep that symmetry.", "The magnetic order is undecided, since the lowest states are too close to rank with confidence.", "Against the structure on which the magnetic orders were first compared, the lowest one's relaxation shifts atoms by up to 0.15 Å."]}, "run_times": {"relaxation_and_ground_state": ["The learned potential PET-MAD, first guess at the structure, which DFT may not use (8 atoms): 10 s on 4 vCPUs (AMD EPYC).", "Our DFT code, r²SCAN single point, 8 runs: from 8 s (8 atoms, 64 k-points, spin-polarised) to 37 s (16 atoms, 144 k-points, spin-polarised, light settings) on 4 vCPUs (AMD EPYC), summing to 2.9 min.", "Our DFT code, r²SCAN single point, 9 runs (spin-polarised): from 14 s (8 atoms, 1,024 k-points) to 1.9 min (32 atoms, 256 k-points) on 16 vCPUs (AMD EPYC), summing to 6.3 min.", "Our DFT code, r²SCAN relaxation, 3 runs (spin-polarised): from 12 s (8 atoms, 256 k-points, 5 steps) to 3.1 min (32 atoms, 256 k-points, 4 steps) on 16 vCPUs (AMD EPYC), summing to 4.8 min.", "Our DFT code, r²SCAN single point with band energies (32 atoms, 256 k-points, bands at 104 k-points, spin-polarised): 2.7 min on 16 vCPUs (AMD EPYC).", "Our DFT code, r²SCAN single point with density of states (32 atoms, 48 k-points, 384-point k-mesh for the density of states, spin-polarised): 77 s on 16 vCPUs (AMD EPYC).", "Our DFT code, r²SCAN+SOC single point with density of states (32 atoms, 48 k-points, 384-point k-mesh for the density of states): 4.2 min on 16 vCPUs (AMD EPYC).", "Together these used 5.3 vCPU-hours."]}}